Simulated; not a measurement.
{"formula": "NiCoSb2S2", "space_group": "P2_1", "property": "electric field gradients and quadrupole couplings", "method": {"name": "r²SCAN", "program": "our DFT code", "known_error": "In our tests on 74 crystals, none a known magnet or with a U, 83 quadrupole couplings lay typically 10% from the measured ones, but small ones can be far off, and in four salts with nearly degenerate d orbitals Fe's Mössbauer splittings were mostly 1.6 to 3 times too large."}, "notes": ["The gradients are for atoms at rest. Vzz is the tensor's principal value of largest size. A coupling is the size of eQVzz/h, for the isotope's tabulated quadrupole moment Q (Stone, IAEA, INDC(NDS)-0833, 2021). A site's number counts its element's sites in the structure's order.", "Spin–orbit coupling is left out, which can move the gradients at and beside Sb. In our tests it moved some heavy elements' by next to nothing, and Bi's in Bi₂Se₃ by over half.", "The gradient at Ni is less sure than the known error says. In our repeats of gradients over 0.3 × 10²¹ V/m² that passed our other checks, our DFT code's and VASP's sizes differed by over a quarter at 17 of 48 sites of Ni and 12 of 44 of Ir, against 4% of all others.", "The gradients are those of the magnetic state, whose order, uneven filling of the orbitals or slight distortion can give a site a gradient or an asymmetry that the structure's symmetry forbids. Where it makes a site's atoms differ, the largest is given. An NQR line leaves out the hyperfine field of that order, which would split it.", "The remaining notes are on the crystal's structure and ground state.", "r²SCAN can give a metal moments that are too large, or that the real one lacks, and can choose the wrong order."], "caution": "Some of these results are doubtful; see the notes after them.", "structure": {"cell": {"a": 5.905, "b": 5.903, "c": 5.901, "beta": 89.97}, "sites": [["Ni", "2a", 0.0175, 0, 0.2324], ["Co", "2a", 0.4843, 0.0338, 0.7333], ["Sb", "2a", 0.1299, 0.3937, 0.3744], ["Sb", "2a", 0.3781, 0.6462, 0.8781], ["S", "2a", 0.1247, 0.1356, 0.8661], ["S", "2a", 0.385, 0.8959, 0.3733]], "relaxed_in": "r²SCAN", "starting_structure": "a calculated one from the Materials Project"}, "values": {"sites": {"Ni": {"Vzz_1e21_V_per_m2": -1.33, "asymmetry": 0.32, "isotope": "61Ni", "quadrupole_coupling_size_MHz": 5.22, "highest_NQR_line_MHz": 2.65}, "Co": {"Vzz_1e21_V_per_m2": -1.39, "asymmetry": 0.52, "isotope": "59Co", "quadrupole_coupling_size_MHz": 14.1, "highest_NQR_line_MHz": 2.94}, "Sb1": {"Vzz_1e21_V_per_m2": 34.6, "asymmetry": 0.46, "Vzz_axis": "towards a neighbouring S", "isotope": "121Sb", "quadrupole_coupling_size_MHz": 455, "highest_NQR_line_MHz": 131}, "Sb2": {"Vzz_1e21_V_per_m2": 36.9, "asymmetry": 0.4, "Vzz_axis": "towards a neighbouring S", "isotope": "121Sb", "quadrupole_coupling_size_MHz": 484, "highest_NQR_line_MHz": 141}, "S1": {"Vzz_1e21_V_per_m2": 4.11, "asymmetry": 0.22, "isotope": "33S", "quadrupole_coupling_size_MHz": 6.9, "highest_NQR_line_MHz": 3.48}, "S2": {"Vzz_1e21_V_per_m2": 3.88, "asymmetry": 0.22, "isotope": "33S", "quadrupole_coupling_size_MHz": 6.51, "highest_NQR_line_MHz": 3.28}}}, "ground_state": {"method": "r²SCAN", "program": "our DFT code", "energy_above_hull_meV_per_atom": 20, "magnetic_order": "ferromagnetic"}, "notes_on_the_results": {"notes": ["By Löwdin's projections, Sb1's p orbital along the axis of Vzz holds 0.77 electrons, and the two across it 1.14 each on average; Sb2's p orbital along the axis of Vzz holds 0.77 electrons, and the two across it 1.15 each on average. These counts move charge from anions to cations, so they compare only between sites with like neighbours, and to about 0.03 electron. In our tests such counts followed large changes of a gradient, but not always those of about 10%.", "At Ni, Co, S1 and S2, a coarser mesh of k-points may change the gradient by up to a quarter, or by 0.04 × 10²¹ V/m² where it is small."]}, "run_times": {"this_property": ["Our DFT code, r²SCAN single point with electric field gradients, 2 runs (12 atoms, spin-polarised): 2.1 min (420 k-points) and 3.4 min (896 k-points) on 16 vCPUs (AMD EPYC).", "Our DFT code, r²SCAN single point (12 atoms, 432 k-points, spin-polarised): 2.5 min on 16 vCPUs (AMD EPYC).", "Together these used 2.1 vCPU-hours."]}}